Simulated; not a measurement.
{"formula": "Mg2AuAl", "space_group": "P6_3/mmc", "property": "optical response and colour of a metal", "method": {"name": "r²SCAN", "program": "dft", "known_error": "In our tests on 21 metals, its reflectance near 633 nm missed the measured one by 4 percentage points in the median, but by 19 to 28 in copper, TiN and AuAl₂, and in an earlier test by 38 in VN."}, "notes": ["The spectrum is that of independent particles, without local fields or spin–orbit coupling. The free electrons' damping isn't calculated, but taken as 0.1 eV. The transitions between bands are smeared by 0.1 eV, and their lifetimes, which would smooth peaks and dips, are left out.", "A reflectance is a flat surface's at normal incidence, and the colour is that of its mirror reflection in daylight. They and ε are means over polarisations. The film is free-standing and has that mean ε, and the sunlight is AM1.5G. The sphere is far smaller than the wavelength, and a value for a range is a mean over photon energy.", "r²SCAN puts the filled d bands of Au too high, so any transitions from them begin too low, in a true metal by some tenths of an eV.", "The lowest plasmon is taken as the first energy at which ε₁ rises through zero with an ε₂ under 2, or under 5 if that zero is sharp. The strongest peak of energy loss can lie far higher. Over 8 eV ε₁ often grazes zero, so the plasmon can be many eV wide, and another zero could have counted. Its energy hasn't been tested against measurement."], "structure": {"cell": {"a": 4.483, "c": 8.525}, "sites": [["Mg", "4f", "1/3", "2/3", 0.5813], ["Au", "2c", "1/3", "2/3", 0.25], ["Al", "2b", 0, 0, 0.25]], "relaxed_in": "r²SCAN", "starting_structure": "a calculated one from the Alexandria database"}, "values": {"unscreened_plasma_energy_of_free_electrons_eV": 4.93, "least_unscreened_plasma_energy_over_polarisations_eV": 3.24, "polarisation_of_plasmon_and_onset": "across c", "lowest_plasmon_eV": 13.61, "interband_onset_eV": null, "reflectance_percent": {"450 nm": 60, "550 nm": 61, "633 nm": 59, "650 nm": 59}, "permittivity_at_633_nm": {"ε1": 8.5, "ε2": 34}, "interband_ε2": {"0.5 eV": 11, "0.75 eV": 5.4, "1 eV": 5.1, "1.25 eV": 7.2, "1.5 eV": 17, "2 eV": 34, "3 eV": 21, "5 eV": 3.9}, "colour_CIELAB": {"L*": 82, "a*": -1, "b*": 0, "C*": 1}, "sunlight_absorbed_by_an_opaque_piece_percent": 43, "daylight_through_a_10_nm_film_percent": 13, "width_of_hyperbolic_range_eV": 0.24, "absorption_of_a_small_sphere_in_water_um2_per_um3": {"400 to 700 nm": 9.9, "700 to 1350 nm": 4.5}, "mean_interband_ε2_from_800_to_2500_nm": 8.0}, "ground_state": {"method": "r²SCAN", "program": "dft", "energy_above_hull_meV_per_atom": 8, "magnetic_order": "none"}, "notes_on_the_results": {"notes": ["The free electrons' plasma energy is 4.93 eV (5.6 across c and 3.2 along c). The plasmon is given for light polarised across c, where the crystal conducts best. That polarisation's ε₁ first rises through zero at 1.14 eV, but with an ε₂ of 9.5 that is too damped to count as a plasmon. The lowest zero that is sharp, or has little loss, is the plasmon at 13.61 eV.", "Up to 8 eV, the mean ε₂ of the transitions between bands has a local peak of 34 at 1.9 eV. For light polarised across c, the ε₂ of the transitions between bands is already over 1 at 0.3 eV, the lowest energy that is looked at, so no onset is given. A clear window, in which it stays under 1 just above the plasmon, is looked for only where the plasmon lies under 5 eV.", "At 633 nm, depending on the polarisation, it reflects 60% across c and 56% along c, a contrast of 4 points.", "Between 0.5 and 5 eV, a small sphere of it in water absorbs with its most prominent peak at 1.09 eV, where its cross-section for each volume is 8.5 μm² per μm³ and ε is −2.7 + 9.5i for the polarisation that absorbs most. By 5 eV that cross-section has risen further, to 111. The sphere's plasmon needs ε₁ near −3.5 and a small ε₂.", "From 0.75 eV to 0.99 eV the crystal is hyperbolic: ε₁ is negative for one polarisation and positive for another, and in both larger in size than ε₂. The loss matters least at 0.81 eV, where ε is −29 + 12i across c and 7.8 + 3.4i along c. Its lower end is set by the positive ε₁, and just beyond it ε is 3.8 + 4.2i along c. Its upper end is set by the negative ε₁, and just beyond it ε is −9.0 + 9.7i across c."]}, "run_times": {"this_property": ["r²SCAN single point with independent-particle optics (8 atoms, 500 k-points, 87 bands, k·p interpolation between the k-points): 55 s on 4 vCPUs (AMD EPYC)."]}}